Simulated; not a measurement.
{"material": "Pnma MoGe₂(101) on Fm-3m LaMg₃(100)", "family": "joints between two conductors", "design": {"substrate": "LaMg3", "film": "MoGe2", "fit": 1}, "method": "One abrupt interface between two stoichiometric slabs in vacuum, at 0 K, with the film strained to the substrate. Indices are on the axes of each space group's standard setting. Each crystal was relaxed beforehand in r²SCAN+rVV10 in VASP. The learned potential PET-MAD ranked its faces and endings, and with D3 chose the arrangement, and but for magnetic metals and some other magnets set the film's thinning and inner displacements and each slab's far face, which DFT holds as they are. r²SCAN+rVV10 in our DFT code (PAW, 480 eV, dipole correction) relaxed up to 6 Å on each side of the interface, and the same atoms of each slab alone, for up to three pairs of endings. The values are those of the pair with the highest work of separation less the cost of its two cuts, which is the potential's less what the bare slabs gain in DFT.", "check_against_measurements": {"summary": "The works were compared with published values for 30 pairs. The 6 pairs of solid elements, whose values rest on estimated surface energies, were 0.27 J/m² off (root mean square), but the 24 of a metal on a carbide, nitride or boride, mostly measured as liquid drops and then raised by 28% (the median by which the solid metals' calculated surface energies exceed their liquids' measured surface tensions), were 1.3 J/m² too high on average, and their differences hardly beat predicting none (1.15 against 1.26 J/m²). The work functions of 41 faces, nearly all of elements, were 0.31 eV off, and 0.11 eV too low on average. Works between other compounds, and the distance, are unchecked. About a fifth of the library was added after this comparison: most of its magnets, ordered alloys and semimetals, every crystal of over 24 atoms, and those with Pr, Nd or a noble gas.", "properties": {"work of separation": {"bar": "missed, with an error in a change of 1.18 J/m², against a bar of 0.45 and 1.44 for predicting no change", "least_change_taken_as_resolved": "1.45 J/m²"}, "contact potential": {"bar": "missed, with an error in a change of 0.41 eV, against a bar of 0.30 and 0.82 for predicting no change", "least_change_taken_as_resolved": "0.45 eV"}}}, "warnings": ["Nothing tests how far the two crystals would react in time, or whether this interface could be grown. Other faces, endings or oxygen contents can give very different values."], "substrate": {"formula": "LaMg3", "space_group": "Fm-3m", "lattice_lengths_A": [7.47, 7.47, 7.47], "face": "(100)", "cells_in_the_ending": 1, "outer_planes_before_relaxing": "LaMg, Mg₂ at 1.9 Å", "on_the_relaxed_bare_face": "each element's outermost atom lies at a depth of 0.0 Å for La and 0.2 Å for Mg", "bare_work_function_eV": 3.19}, "film": {"formula": "MoGe2", "space_group": "Pnma", "lattice_lengths_A": [6.334, 3.451, 8.56], "face": "(101)", "cells_in_the_ending": 1, "outer_planes_before_relaxing": "Ge, MoGe at 0.5 Å, MoGe at 1.3 Å, Ge at 1.8 Å", "on_the_relaxed_bare_face": "each element's outermost atom lies at a depth of 0.0 Å for Ge and 0.7 Å for Mo", "note": "The lattice lengths are the unstrained crystal's, and the bare levels the strained film's.", "bare_work_function_eV": 4.81}, "fit": "3 cells of MoGe₂(101) on 4 of LaMg₃(100), with [10-1] along [011], in 111.6 Å² and 172 atoms; the film is strained by +2.0% and −0.8% in the plane and −0.3% along its normal", "values": {"work_of_separation_J_per_m2": 2.52, "shortest_distance_across_A": 2.52, "contact_potential_eV": 1.62}, "standard_errors": {"work_of_separation_J_per_m2": 0.11, "contact_potential_eV": 0.1, "shortest_distance_across_A": 0.02}, "definitions": {"work_of_separation_J_per_m2": "The energy to part the interface into two relaxed slabs, with the film still strained.", "shortest_distance_across_A": "The shortest distance between an atom of the substrate and one of the film.", "contact_potential_eV": "The film's work function less the substrate's, on the bare faces that join.", "standard_errors": "Rough allowances for tied endings, a field in a slab, charge in r²SCAN's bands or a semimetal's gap on the k-mesh. They aren't statistical, and leave out the method's own error."}, "search": ["the learned potential PET-MAD, with D3's dispersion, relaxed 48 placings of 6 pairs of endings, and has a work of separation of 2.75 J/m² for this one", "LaMg₃ ends, before relaxing and in one cell of its face, in LaMg, Mg₂ at 1.9 Å", "MoGe₂ ends, before relaxing and in one cell of its face, in Ge, MoGe at 0.5 Å, MoGe at 1.3 Å, Ge at 1.8 Å"], "other_endings": ["in the same DFT with MoGe₂ ending in MoGe, Ge at 0.6 Å, Ge at 1.3 Å, MoGe at 1.8 Å, which ranks 0.06 J/m² behind: contact potential +1.44 eV and work of separation 2.29 J/m², with a bare work function of 4.63 eV for MoGe₂ and Mo–La nearest across (its joined cell's furthest atom, of La, moved 1.55 Å; less sure, for a rearranged joined cell)", "in the same DFT with LaMg₃ ending in Mg₂, LaMg at 1.9 Å, which ranks 0.06 J/m² behind: contact potential +1.41 eV and work of separation 2.45 J/m², with a bare work function of 3.39 eV for LaMg₃ and Ge–Mg nearest across (its joined cell's furthest atom, of Mg, moved 2.57 Å; less sure, for a rearranged joined cell)", "another pair of endings ties with the first, in this ranking or in the potential's alone, so its values could have come first"], "bonding": "shortest distance across 2.52 Å (Ge–Mg, the film's atom first); contacts within 1.17 times their covalent radii and 0.7 Å of both atoms' shortest: Ge–Mg 5.4 per nm² at 2.52–2.79 Å, Mo–Mg 2.7 per nm² at 2.91–3.17 Å, Mo–La 7.2 per nm² at 2.93–3.45 Å, Ge–La 12.5 per nm² at 3.01–3.56 Å", "structure": {"cell_A": [[10.564, 0.0, 0.0], [0.0, 10.564, 0.0], [0.0, 0.0, 43.2]], "symbols": "Mg Mg La Mg Mg Mg La Mg Mg Mg La Mg Mg Mg La Mg Mg Mg La Mg Mg Mg La Mg Mg Mg La Mg Mg Mg La Mg Mg Mg La Mg Mg Mg La Mg Mg Mg La Mg Mg Mg La Mg Mg Mg La Mg Mg Mg La Mg Mg Mg La Mg Mg Mg La Mg Ge Mo Ge Ge Mo Ge Ge Ge Mo Mo Ge Ge Ge Mo Ge Ge Mo Ge Ge Ge Mo Mo Ge Ge Ge Mo Ge Ge Mo Ge Ge Ge Mo Mo Ge Ge Ge Mo Ge Ge Mo Ge Ge Ge Mo Mo Ge Ge Ge Mo Ge Ge Mo Ge Ge Ge Mo Mo Ge Ge Ge Mo Ge Ge Mo Ge Ge Ge Mo Mo Ge Ge Ge Mo Ge Ge Mo Ge Ge Ge Mo Mo Ge Ge Ge Mo Ge Ge Mo Ge Ge Ge Mo Mo Ge Ge Ge Mo Ge Ge Mo Ge Ge Ge Mo Mo Ge Ge", "substrate_atoms": 64, "positions_from_the_learned_potential_A": [[2.64, 10.56, 6.99], [10.56, 2.64, 6.99], [2.64, 2.64, 8.96], [0.0, 10.56, 8.93], [0.0, 2.64, 10.8], [2.65, 0.0, 10.8], [0.0, 0.0, 12.62], [2.64, 2.64, 12.62], [2.64, 0.0, 14.48], [0.0, 2.64, 14.48], [2.65, 2.65, 16.27], [0.03, 10.55, 16.29], [0.0, 2.64, 18.0], [2.76, 0.04, 18.27], [10.5, 10.21, 20.48], [2.17, 2.64, 19.84], [2.64, 5.28, 6.99], [10.56, 7.92, 6.99], [2.64, 7.92, 8.96], [0.0, 5.28, 8.93], [0.0, 7.92, 10.8], [2.65, 5.28, 10.8], [0.0, 5.28, 12.62], [2.64, 7.92, 12.62], [2.64, 5.28, 14.48], [0.0, 7.92, 14.48], [2.66, 7.92, 16.32], [0.03, 5.3, 16.31], [10.52, 7.94, 18.07], [2.79, 5.25, 18.28], [10.52, 5.66, 20.48], [2.59, 7.93, 19.75], [7.93, 10.56, 6.99], [5.28, 2.64, 6.99], [7.92, 2.64, 8.96], [5.28, 10.56, 8.93], [5.29, 2.64, 10.8], [7.93, 0.0, 10.8], [5.28, 0.0, 12.62], [7.92, 2.64, 12.62], [7.92, 0.0, 14.48], [5.28, 2.64, 14.48], [7.9, 2.64, 16.27], [5.29, 10.55, 16.31], [5.24, 2.65, 18.08], [7.98, 10.54, 18.12], [5.58, 0.53, 20.63], [8.19, 2.65, 19.57], [7.93, 5.28, 6.99], [5.28, 7.92, 6.99], [7.92, 7.92, 8.96], [5.28, 5.28, 8.93], [5.29, 7.92, 10.8], [7.93, 5.28, 10.8], [5.28, 5.28, 12.62], [7.92, 7.92, 12.62], [7.92, 5.28, 14.48], [5.28, 7.92, 14.48], [7.87, 7.92, 16.32], [5.28, 5.29, 16.3], [5.26, 7.9, 18.31], [7.96, 5.3, 18.12], [5.58, 4.71, 20.65], [7.8, 7.92, 20.04], [7.05, 7.92, 36.21], [9.58, 7.91, 35.72], [0.89, 9.67, 35.69], [3.55, 7.91, 34.94], [5.44, 9.67, 34.99], [8.2, 9.67, 34.44], [0.62, 7.91, 33.8], [6.46, 7.91, 33.37], [2.51, 9.67, 33.32], [8.87, 7.91, 32.48], [4.93, 9.67, 32.41], [0.18, 9.67, 32.02], [3.18, 7.91, 31.37], [5.97, 7.9, 30.77], [8.0, 9.68, 30.72], [10.28, 7.9, 30.04], [1.75, 9.68, 29.98], [4.52, 9.66, 29.39], [7.51, 7.92, 28.72], [2.76, 7.91, 28.33], [9.39, 9.67, 28.24], [5.16, 7.91, 27.44], [1.23, 9.67, 27.35], [7.06, 9.67, 26.95], [10.04, 7.91, 26.26], [2.26, 7.91, 25.73], [4.26, 9.66, 25.66], [6.62, 7.91, 25.0], [8.62, 9.66, 24.87], [0.82, 9.68, 24.3], [3.86, 7.9, 23.62], [9.58, 7.91, 23.01], [5.75, 9.64, 23.31], [1.54, 7.91, 22.52], [7.97, 9.76, 22.18], [3.29, 9.63, 21.8], [7.05, 4.4, 36.21], [9.58, 4.39, 35.72], [0.89, 6.15, 35.69], [3.55, 4.39, 34.94], [5.44, 6.15, 34.99], [8.2, 6.15, 34.44], [0.62, 4.39, 33.8], [6.46, 4.39, 33.37], [2.51, 6.15, 33.32], [8.87, 4.39, 32.48], [4.93, 6.15, 32.41], [0.18, 6.15, 32.02], [3.18, 4.39, 31.37], [5.97, 4.38, 30.77], [8.0, 6.16, 30.72], [10.28, 4.38, 30.04], [1.75, 6.16, 29.98], [4.52, 6.14, 29.39], [7.51, 4.4, 28.72], [2.76, 4.39, 28.33], [9.39, 6.15, 28.24], [5.16, 4.39, 27.44], [1.23, 6.15, 27.35], [7.06, 6.15, 26.95], [10.04, 4.39, 26.28], [2.27, 4.39, 25.74], [4.26, 6.16, 25.66], [6.62, 4.41, 25.0], [8.62, 6.16, 24.87], [0.82, 6.14, 24.3], [3.9, 4.44, 23.68], [9.63, 4.34, 23.15], [5.75, 6.17, 23.31], [1.62, 4.34, 22.52], [7.97, 6.07, 22.18], [3.28, 6.19, 21.79], [7.05, 0.87, 36.21], [9.58, 0.87, 35.72], [0.89, 2.63, 35.69], [3.55, 0.87, 34.94], [5.44, 2.63, 34.99], [8.2, 2.63, 34.44], [0.62, 0.87, 33.8], [6.46, 0.87, 33.37], [2.51, 2.63, 33.32], [8.87, 0.87, 32.48], [4.93, 2.63, 32.41], [0.18, 2.63, 32.02], [3.18, 0.87, 31.37], [5.97, 0.86, 30.77], [8.0, 2.64, 30.72], [10.28, 0.86, 30.04], [1.75, 2.64, 29.98], [4.52, 2.62, 29.39], [7.51, 0.88, 28.72], [2.76, 0.87, 28.33], [9.39, 2.63, 28.24], [5.16, 0.87, 27.44], [1.23, 2.63, 27.35], [7.05, 2.63, 26.95], [10.04, 0.86, 26.28], [2.27, 0.86, 25.74], [4.28, 2.63, 25.65], [6.62, 0.84, 25.0], [8.62, 2.63, 24.87], [0.86, 2.63, 24.31], [3.9, 0.81, 23.69], [9.63, 0.91, 23.17], [5.75, 2.62, 23.36], [1.62, 0.91, 22.52], [7.91, 2.61, 22.17], [3.56, 2.63, 21.94]], "relaxed_positions_A": [[2.64, 10.56, 6.99], [10.56, 2.64, 6.99], [2.64, 2.64, 8.96], [0.0, 10.56, 8.93], [0.0, 2.64, 10.8], [2.65, 0.0, 10.8], [0.0, 0.0, 12.62], [2.64, 2.64, 12.62], [2.64, 0.0, 14.48], [0.0, 2.64, 14.48], [2.66, 2.64, 16.3], [0.03, 10.54, 16.31], [0.03, 2.64, 18.03], [2.79, 0.05, 18.33], [10.51, 10.21, 20.48], [2.13, 2.64, 19.91], [2.64, 5.28, 6.99], [10.56, 7.92, 6.99], [2.64, 7.92, 8.96], [0.0, 5.28, 8.93], [0.0, 7.92, 10.8], [2.65, 5.28, 10.8], [0.0, 5.28, 12.62], [2.64, 7.92, 12.62], [2.64, 5.28, 14.48], [0.0, 7.92, 14.48], [2.66, 7.92, 16.37], [0.03, 5.31, 16.31], [10.5, 7.92, 18.11], [2.8, 5.23, 18.33], [10.51, 5.64, 20.48], [2.55, 7.92, 19.79], [7.93, 10.56, 6.99], [5.28, 2.64, 6.99], [7.92, 2.64, 8.96], [5.28, 10.56, 8.93], [5.29, 2.64, 10.8], [7.93, 0.0, 10.8], [5.28, 0.0, 12.62], [7.92, 2.64, 12.62], [7.92, 0.0, 14.48], [5.28, 2.64, 14.48], [7.89, 2.64, 16.36], [5.29, 10.56, 16.33], [5.21, 2.64, 18.14], [7.98, 10.51, 18.2], [5.61, 0.59, 20.69], [8.26, 2.64, 19.67], [7.93, 5.28, 6.99], [5.28, 7.92, 6.99], [7.92, 7.92, 8.96], [5.28, 5.28, 8.93], [5.29, 7.92, 10.8], [7.93, 5.28, 10.8], [5.28, 5.28, 12.62], [7.92, 7.92, 12.62], [7.92, 5.28, 14.48], [5.28, 7.92, 14.48], [7.86, 7.92, 16.36], [5.29, 5.29, 16.32], [5.26, 7.91, 18.41], [7.97, 5.33, 18.2], [5.61, 4.67, 20.7], [7.79, 7.92, 20.14], [7.1, 7.92, 36.27], [9.63, 7.91, 35.78], [0.94, 9.67, 35.75], [3.59, 7.91, 34.99], [5.48, 9.67, 35.04], [8.25, 9.67, 34.5], [0.66, 7.91, 33.86], [6.51, 7.91, 33.42], [2.56, 9.67, 33.37], [8.92, 7.91, 32.54], [4.98, 9.67, 32.46], [0.23, 9.67, 32.07], [3.23, 7.91, 31.43], [6.02, 7.9, 30.83], [8.05, 9.68, 30.77], [10.33, 7.9, 30.1], [1.8, 9.68, 30.04], [4.57, 9.66, 29.44], [7.56, 7.92, 28.78], [2.81, 7.91, 28.39], [9.43, 9.67, 28.3], [5.21, 7.91, 27.49], [1.27, 9.67, 27.4], [7.1, 9.67, 26.99], [10.07, 7.91, 26.3], [2.27, 7.91, 25.77], [4.3, 9.66, 25.71], [6.62, 7.91, 25.01], [8.63, 9.66, 24.89], [0.81, 9.68, 24.34], [3.83, 7.91, 23.67], [9.58, 7.91, 23.03], [5.7, 9.67, 23.34], [1.52, 7.91, 22.51], [7.95, 9.77, 22.22], [3.28, 9.64, 21.83], [7.1, 4.39, 36.27], [9.63, 4.39, 35.78], [0.94, 6.15, 35.75], [3.59, 4.39, 34.99], [5.48, 6.15, 35.04], [8.25, 6.15, 34.5], [0.66, 4.39, 33.86], [6.51, 4.39, 33.42], [2.56, 6.15, 33.37], [8.92, 4.39, 32.54], [4.98, 6.15, 32.46], [0.23, 6.15, 32.07], [3.23, 4.39, 31.43], [6.02, 4.38, 30.83], [8.05, 6.16, 30.77], [10.33, 4.38, 30.1], [1.8, 6.16, 30.04], [4.57, 6.14, 29.44], [7.56, 4.4, 28.78], [2.81, 4.39, 28.39], [9.43, 6.15, 28.3], [5.21, 4.39, 27.49], [1.27, 6.15, 27.4], [7.1, 6.15, 26.99], [10.07, 4.4, 26.32], [2.28, 4.39, 25.77], [4.3, 6.16, 25.71], [6.61, 4.41, 25.04], [8.63, 6.16, 24.89], [0.81, 6.14, 24.34], [3.87, 4.45, 23.72], [9.64, 4.35, 23.19], [5.71, 6.15, 23.34], [1.61, 4.33, 22.52], [7.95, 6.06, 22.22], [3.27, 6.19, 21.82], [7.1, 0.87, 36.27], [9.63, 0.87, 35.78], [0.94, 2.63, 35.75], [3.59, 0.87, 34.99], [5.48, 2.63, 35.04], [8.25, 2.63, 34.5], [0.66, 0.87, 33.86], [6.51, 0.87, 33.42], [2.56, 2.63, 33.37], [8.92, 0.87, 32.54], [4.98, 2.63, 32.46], [0.23, 2.63, 32.07], [3.23, 0.87, 31.43], [6.02, 0.86, 30.83], [8.05, 2.64, 30.77], [10.33, 0.86, 30.1], [1.8, 2.63, 30.04], [4.57, 2.62, 29.44], [7.56, 0.87, 28.78], [2.81, 0.87, 28.39], [9.43, 2.63, 28.3], [5.21, 0.87, 27.49], [1.27, 2.63, 27.4], [7.09, 2.63, 27.0], [10.07, 0.86, 26.32], [2.28, 0.86, 25.77], [4.31, 2.63, 25.7], [6.61, 0.85, 25.04], [8.63, 2.63, 24.9], [0.83, 2.63, 24.36], [3.87, 0.81, 23.72], [9.64, 0.91, 23.2], [5.71, 2.63, 23.41], [1.61, 0.93, 22.52], [7.89, 2.63, 22.26], [3.53, 2.63, 22.0]], "largest_force_eV_per_A": 0.019}, "run_times": ["structure search with the learned potential PET-MAD and D3 (172 atoms): 612 s on 16 vCPUs (AMD EPYC).", "r²SCAN+rVV10 relaxation of a slab in our DFT code, 7 runs (64 to 172 atoms): 24 to 1,151 s each on 16 vCPUs (AMD EPYC).", "r²SCAN+rVV10 single point of a slab in our DFT code, 3 runs (172 atoms): 396 to 605 s each on 60 vCPUs (Intel Xeon).", "r²SCAN+rVV10 single point of a slab in our DFT code, 4 runs (64 to 108 atoms): 45 to 171 s each on 16 vCPUs (AMD EPYC, Intel Xeon)."]}